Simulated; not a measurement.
{"formula": "C16H10O5", "space_group": "Pc", "property": "relaxed structure and formation energy", "method": {"name": "r²SCAN+rVV10", "program": "dft", "known_error": "On molecular and organic crystals with hydrogen in our tests, none with a Hubbard U, it put 14 formation energies 0.1 eV per atom below their measured enthalpies, and made volumes 5% too small, on average. Its competing phases and elements may have used any of our builds. Put on one zero, their energies agreed within 0.13 meV per atom in nine of ten, but about one magnetic run in fifty ended in another state."}, "notes": ["The hull is built from a list of measured and predicted phases of these elements, in the same method. Most of those were relaxed by a learned potential and then loosely by DFT, which in a few left the potential's cell as it was.", "The formation energy leaves out zero-point energy, which matters with so much hydrogen.", "The cohesive energy is relative to free atoms, and not to free molecules.", "An organic compound can lie far above the hull and still keep, since its bonds change only over high barriers.", "The groups are judged by their atoms' distances, and leave out bonds to metals.", "A label such as C1 counts that element's sites, in the structure's order.", "The formation energy is relative to graphite, H₂ molecules and O₂ molecules.", "Our list of phases has no other structure of this formula, so none was compared.", "In a crystal of molecules, the gap in r²SCAN+rVV10 was typically 35 to 45% narrower than by G₀W₀ in our tests."], "values": {"formation_energy_eV_per_atom": -0.271, "energy_above_hull_meV_per_atom": 245, "cohesive_energy_eV_per_atom": 5.46, "band_gap_eV": 3.51, "gap_is_direct": false, "least_direct_gap_eV": 3.86, "density_g_per_cm3": 1.57, "volume_Å3_per_atom": 9.63, "magnetic_order": "none", "covalent_groups_of_non_metals_per_formula_unit": {"C16H10O5": 1}, "dimensions_of_bonding": 0, "is_polar": true, "nearest_neighbours_Å": {"C–H": 1.08, "C–O": 1.21, "C–C": 1.38}, "neighbours": {"C1, C7, C8, C9, C11, C13, C15 and C16": "1 H at 1.08 Å and 2 C at 1.38 to 1.40 Å (C–C–C 117 to 122°)", "C2 and C5": "1 H at 1.09 Å, 2 O at 1.40 to 1.45 Å and 1 C at 1.49 Å", "C3, C4, C10 and C12": "3 C at 1.38 to 1.49 Å", "C6 and C14": "2 O (1 at 1.21 and 1 at 1.37 Å) and 1 C at 1.47 Å", "H1, H2, H3, H4, H5, H6, H7, H8, H9 and H10": "1 C at 1.08 to 1.09 Å", "O1, O2 and O5": "2 C at 1.37 to 1.45 Å (111 to 116° apart)", "O3 and O4": "1 C at 1.21 Å"}, "lowest_mixture_of_other_formulas": [{"formula": "C", "share_of_atoms": 0.516}, {"formula": "H2O", "space_group": "R-3", "share_of_atoms": 0.484, "formation_energy_eV_per_atom": -1.067, "structure_is_from": "the Materials Project"}], "energy_above_that_mixture_meV_per_atom": 245}, "structure": {"cell": {"a": 4.232, "b": 6.433, "c": 22.244, "beta": 99.68}, "sites": [["C", "2a", 0, -0.0032, 0], ["C", "2a", 0.032, 0.4364, 0.7693], ["C", "2a", 0.0485, 0.2658, 0.9258], ["C", "2a", 0.0986, 0.0635, 0.9467], ["C", "2a", 0.1787, 0.2883, 0.8678], ["C", "2a", 0.2592, 0.0503, 0.4031], ["C", "2a", 0.3676, 0.1393, 0.1738], ["C", "2a", 0.4494, 0.3246, 0.1482], ["C", "2a", 0.5012, 0.0864, 0.2336], ["C", "2a", 0.6725, 0.4508, 0.1839], ["C", "2a", 0.7188, 0.2159, 0.2694], ["C", "2a", 0.8036, 0.3975, 0.2431], ["C", "2a", 0.7973, 0.3457, 0.0105], ["C", "2a", 0.8144, 0.3513, 0.6694], ["C", "2a", 0.846, 0.1412, 0.0315], ["C", "2a", 0.8984, 0.4112, 0.9571], ["H", "2a", 0.0418, 0.1607, 0.5168], ["H", "2a", 0.1965, 0.0339, 0.1479], ["H", "2a", 0.2805, 0.5109, 0.281], ["H", "2a", 0.3793, 0.3968, 0.8705], ["H", "2a", 0.3427, 0.3695, 0.1023], ["H", "2a", 0.4302, 0.0569, 0.7526], ["H", "2a", 0.6799, 0.4565, 0.0362], ["H", "2a", 0.8145, 0.176, 0.3162], ["H", "2a", 0.7623, 0.0933, 0.0728], ["H", "2a", 0.8571, 0.4314, 0.4404], ["O", "2a", 0.0204, 0.2869, 0.7205], ["O", "2a", 0.303, 0.0841, 0.8575], ["O", "2a", 0.3449, 0.2292, 0.4028], ["O", "2a", 0.7798, 0.2528, 0.6227], ["O", "2a", 0.9332, 0.3449, 0.8203]], "relaxed_in": "r²SCAN+rVV10", "before_relaxation": {"source": "a measured one from the Crystallography Open Database", "space_group": "Pc", "cell": {"a": 4.439, "b": 6.503, "c": 22.593, "beta": 100.02}, "sites": [["C", "2a", 0, 0.0025, 0], ["C", "2a", 0.0261, 0.4386, 0.7732], ["C", "2a", 0.0444, 0.2678, 0.9273], ["C", "2a", 0.0951, 0.0696, 0.9479], ["C", "2a", 0.1695, 0.2923, 0.8705], ["C", "2a", 0.2496, 0.0424, 0.4051], ["C", "2a", 0.3656, 0.1677, 0.1759], ["C", "2a", 0.4569, 0.3479, 0.152], ["C", "2a", 0.4863, 0.1089, 0.2341], ["C", "2a", 0.678, 0.4636, 0.1883], ["C", "2a", 0.7027, 0.2266, 0.2703], ["C", "2a", 0.7964, 0.4048, 0.246], ["C", "2a", 0.8001, 0.3429, 0.01], ["C", "2a", 0.8273, 0.3434, 0.6755], ["C", "2a", 0.8517, 0.1429, 0.0308], ["C", "2a", 0.8967, 0.4088, 0.9579], ["H", "2a", 0.0347, 0.1318, 0.5136], ["H", "2a", 0.221, 0.0846, 0.1526], ["H", "2a", 0.2289, 0.4988, 0.2843], ["H", "2a", 0.3334, 0.395, 0.8755], ["H", "2a", 0.3738, 0.3899, 0.1133], ["H", "2a", 0.4199, 0.0128, 0.7492], ["H", "2a", 0.6988, 0.4345, 0.0313], ["H", "2a", 0.782, 0.1872, 0.3095], ["H", "2a", 0.7855, 0.1028, 0.0659], ["H", "2a", 0.8631, 0.4569, 0.4441], ["O", "2a", 0.0261, 0.2883, 0.7265], ["O", "2a", 0.288, 0.0906, 0.8599], ["O", "2a", 0.3344, 0.2171, 0.4051], ["O", "2a", 0.8014, 0.2433, 0.6305], ["O", "2a", 0.9338, 0.3483, 0.8237]]}}, "measured": ["Measured at 298 K: a = 4.439 Å, b = 6.503 Å, c = 22.593 Å and β = 100.02° (Si et al., Organic & biomolecular chemistry, 2022; COD 7158670). The relaxed volume is 7.0% smaller. In the measured cell, the relaxed fractional coordinates put every atom but H within 0.19 Å of its measured place, and every H within 0.35 Å. A measured place of H is often rough, above all where it was found with X-rays, which hardly see H and put it too near the atom that it is bonded to."], "notes_on_the_results": {"notes": ["DFT reaches this structure both by itself and after a learned potential has taken the relaxation's first steps. No distortion of lower symmetry was looked for, except any that an order of spins or orbitals brings, so the crystal may be unstable against one.", "Its volume ends 7% smaller than in the measured structure from which it began. The calculation leaves out thermal and zero-point expansion.", "The strongest bonds, judged by their lengths, form separate C₁₆H₁₀O₅ groups, and the shortest contact between those is H–H at 2.28 Å. Between atoms other than H it is C–O at 3.13 Å.", "No moments survive from a start with parallel spins.", "The band gap is indirect, from the zone-boundary point k = (0.5, 0, 0) to the zone-boundary point k = (0, 0.5, 0). The least direct gap lies at the zone-boundary point k = (0, 0.5, 0). Here k is in the reciprocal axes of the conventional cell."]}, "run_times": {"relaxation_and_ground_state": ["The learned potential PET-MAD, first guess at the structure, which DFT may not use (62 atoms): 38 s on 4 vCPUs (Intel Xeon).", "r²SCAN+rVV10 single point, 2 runs (62 atoms, 18 k-points, spin-polarised): 36 to 37 s each on 16 vCPUs (Intel Xeon).", "r²SCAN+rVV10 relaxation, 4 runs (62 atoms): from 15 s (18 k-points, 2 steps) to 43 s (18 k-points, 13 steps) on 16 vCPUs (AMD EPYC), summing to 1.9 min.", "r²SCAN+rVV10 single point with band energies, 2 runs (62 atoms, 18 k-points): 9 s (bands at 16 k-points) and 31 s (bands at 55 k-points) on 16 vCPUs (AMD EPYC).", "Together these used 63 vCPU-minutes."]}}